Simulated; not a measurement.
{"formula": "HfZr2Si2", "space_group": "P4/mbm", "property": "surface energy and work function", "of": {"face": "(1 1 0)", "terminations": ["Zr, with 2 Hf at 0.77 Å beneath it as cut", "Si, with Zr2Si2 at 1.23 Å beneath it as cut"]}, "method": {"name": "r²SCAN on a slab", "program": "dft", "known_error": "In our r²SCAN tests, work functions were 0.2 eV too low on average and up to 0.7 (37 faces of 16 crystals), and five elements' mean surface energies within 21% of measurement; compounds' are untested."}, "notes": ["The surface stress is rough: in our test on one face of a metal, it went from 0.8 to 1.9 N/m with the mesh and the thickness.", "The cut breaks 16.2 Zr–Si (2.75 to 2.82 Å), 13.5 Zr–Zr (3.45 to 3.69 Å), 10.8 Hf–Si (2.80 Å) and 10.8 Hf–Zr (3.20 Å) bonds per nm², for the two new faces together.", "The slab's two sides differ, so its energy and stress are their means, and any pair of numbers is in the order of the terminations.", "The slab is bare and stoichiometric. A learned potential (PET-OMat) chose its cut and starting positions, from which r²SCAN relaxed it, with its middle held. A reconstruction may have been missed, and no other thickness was tried.", "The values leave out spin–orbit coupling."], "structure": {"cell": {"a": 7.056, "c": 3.712}, "sites": [["Hf", "2a", 0, 0, 0], ["Zr", "4h", 0.1731, 0.6731, 0.5], ["Si", "4g", 0.3767, 0.8767, 0]], "relaxed_in": "r²SCAN", "starting_structure": "a calculated one from the Open Quantum Materials Database", "slab": {"atoms": 30, "thickness_A": 15.0, "surface_cell": {"a": 3.71, "b": 9.98, "gamma": 90.0}}}, "values": {"mean_surface_energy_J_per_m2": 2.32, "work_function_eV": [3.91, 4.52], "mean_tensile_surface_stress_averaged_over_directions_N_per_m": 2.0, "outer_atoms_move_out_from_slab_middle_A": [{"Zr": -0.13}, {"Si": -0.14}]}, "ground_state": {"method": "r²SCAN", "program": "dft", "energy_above_hull_meV_per_atom": 0, "magnetic_order": "none"}, "notes_on_the_results": {"notes": ["Another cut of this face gives 2.26 J/m², as the mean of its two sides.", "Another cut of this face gives 2.42 J/m²."]}, "run_times": {"this_property": ["The learned potential PET-OMat, first guess at the structure, which DFT may not use (10 atoms): 18 s on 4 vCPUs (AMD EPYC).", "The learned potential PET-OMat, screening and relaxations of candidate slabs, 4 runs (at most 112 atoms): from 42 s (1 face) to 1.9 min (11 faces) on 16 vCPUs (AMD EPYC), summing to 4.9 min.", "r²SCAN relaxation in a fixed cell, 6 runs (cell with vacuum): from 48 s (30 atoms, 40 k-points, 5 steps) to 94 s (60 atoms, 20 k-points, 5 steps) on 16 vCPUs (Intel Xeon), summing to 6.8 min.", "r²SCAN single point, 11 runs: from 22 s (10 atoms, 1,200 k-points) to 1.8 min (60 atoms, 48 k-points, cell with vacuum) on 16 vCPUs (Intel Xeon), summing to 11 min.", "Together these used 6.1 vCPU-hours.", "These runs were for 6 cuts of its faces together."]}}